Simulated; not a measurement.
{"formula": "Sr6SeS5", "space_group": "C2/m", "property": "point defect", "of": {"defect": "Li on Sr's site", "site": ["Sr", "8j", 0.2464, 0.3306, 0.7477]}, "method": {"name": "r²SCAN+rVV10 supercell at one k-point, searched from several starting structures in PBEsol, corrected for its size, and set against HSE06's band edges", "program": "VASP 6.6.1, with our DFT code for the band edges and the permittivity, and pydefect 0.10.1 for the correction", "known_error": "Twenty-four acceptors' levels were 0.26 eV from measured ones on average, and mostly too deep, and localised holes were up to 0.8 eV too deep; formation energies were 0.5 eV off for Schottky and Frenkel pairs, nearly all in halides, and a like calculation of neutral oxygen vacancies was 0.8 eV off."}, "notes": ["This Li has no valence electron left to give once the defect's charge is −1, so at +3 the further holes are on the host's atoms. Only the nearest neighbours are listed, so longer bonds may be left out. HSE06 often makes so wide a gap too narrow, by a few tenths of an eV or, in the widest, by over 2 eV, so levels may lie further from one edge or both than is given, and one just inside the true gap may be missed. The edges' error also passes into the formation energies of charged states, and of those with a shallow or localised carrier.", "The remaining notes are on the crystal's structure and ground state.", "The gap in r²SCAN+rVV10 is typically 20 to 30% too narrow, by our tests."], "caution": "Some of these results are doubtful; see the notes after them.", "structure": {"cell": {"a": 7.416, "b": 12.844, "c": 7.414, "beta": 109.48}, "sites": [["Sr", "4i", 0.2543, 0, 0.7466], ["Sr", "8j", 0.2464, 0.3306, 0.7477], ["Se", "2a", 0, 0, 0], ["S", "2d", 0, 0.5, 0.5], ["S", "4g", 0, 0.3333, 0], ["S", "4h", 0, 0.1659, 0.5]], "relaxed_in": "r²SCAN+rVV10", "starting_structure": "a calculated one from the Alexandria database"}, "values": {"host_band_gap_eV": 3.35, "stable_charges": [3, 0, -1], "transition_levels": [{"charges": "+3/0", "above_valence_band_eV": null, "below_conduction_band_eV": null}, {"charges": "0/-1", "above_valence_band_eV": 0.68, "below_conduction_band_eV": 2.67, "kind": "hole localised at the defect"}], "formation_energy_with_fermi_level_at_valence_band_top_eV": {"+3": 1.09, "+2": 1.41, "+1": 1.76, "0": 1.58, "-1": 2.26}, "formation_energy_with_fermi_level_in_mid_gap_eV": 0.58, "growth_for_these_energies": {"favours_the_defect": "most", "chemical_potentials_from_elements_at_0_K_eV": {"Li": -2.17, "Sr": -4.78}, "in_equilibrium_with": ["elemental Se", "solid SrS from the Materials Project", "solid SrSe from the Materials Project", "solid Li₂S from the Materials Project"]}, "unpaired_electrons": {"+3": 0, "0": 1, "-1": 0}, "capture_of_a_carrier": {"charge_before": 0, "captures": "electron", "zero_phonon_line_eV": 2.67, "relaxation_energy_eV": 0.5, "mean_phonon_energy_meV": 26, "huang_rhys_factor": 19.2, "classical_barrier_to_nonradiative_capture_eV": 2.34, "emission_peak_if_radiative_eV": 2.17, "emission_width_at_300_K_eV": 0.4}}, "ground_state": {"method": "r²SCAN+rVV10", "program": "our DFT code", "energy_above_hull_meV_per_atom": 4, "magnetic_order": "none"}, "notes_on_the_results": {"notes": ["Charges from +3 to −1 were calculated, in a supercell of 48 atoms whose images lie 11.3 Å apart. There, at one mean-value k-point, away from Γ, VASP relaxed 20 defect structures with PBEsol, and then, with r²SCAN+rVV10, the best at each charge that the defect held. A relaxation stops, often at its first step in the second functional, once it is predicted to gain under 4 meV more in the first or 8 meV in the second, and that gain is counted. One that runs out of steps may have up to 50 meV left. The size correction (after Kumagai and Oba) uses a static permittivity of 10.3. Of two sites it is on the one that is lowest at a charge of −1, by 0.01 eV in PBEsol. Its other charges were started only there, and on another site its levels may differ.", "Aligned by the mean electrostatic potential, HSE06's valence-band top lies 0.38 eV below r²SCAN+rVV10's, and its conduction-band bottom 0.21 eV above r²SCAN+rVV10's, whose gap is 2.76 eV with the supercell's settings. Unless it is said below, a deep level stays put while those edges move, so its depth changes by that edge's shift.", "The level (+3/0) isn't settled, since if the localised hole comes out too deep, it comes out too near the valence band. The crossing (+3/−1) doesn't depend on that, and lies 0.29 eV above the valence-band top. At the level (0/−1) the hole is localised on a single Se (one with 1 Li and 5 Sr neighbours). Its energy is taken from the orbital that it empties, in the distorted cell with that orbital filled, since r²SCAN would spread it out, and moves with the valence-band top from r²SCAN to HSE06.", "At a charge of −1, it has 2 S at 2.62 to 2.74 Å and 1 Se at 2.73 Å, where Sr had 5 S at 2.99 to 3.04 Å and 1 Se at 3.07 Å (of which 3 S are now 3.40 to 3.58 Å away), and lies 0.6 Å off the site. At a charge of +3, it has 3 S at 2.41 to 2.49 Å and 1 Se at 2.59 Å, where Sr had 5 S at 2.99 to 3.04 Å and 1 Se at 3.07 Å (of which 2 S are now 3.43 to 3.48 Å away), and lies 1.2 Å off the site, and one S atom has moved 2.5 Å towards the defect's site, and two S have formed a bond of 2.10 Å. At a charge of 0 the defect has the localised hole. 70% of its orbital is on one Se. The Se's bond to Li, of 2.73 Å, lengthens by 0.77 Å, and its 5 bonds to Sr, of 3.05 to 3.11 Å, lengthen by between 0.05 and 0.10 Å.", "At a charge of +1 it or the atoms near it can rearrange, but the best such structure that was found misses being stable by 0.34 eV where it comes nearest: it has 4 S at 2.59 to 3.04 Å and 1 Se at 2.69 Å, where Sr had 5 S at 2.99 to 3.04 Å and 1 Se at 3.07 Å (of which 1 S is now 3.31 Å away), and lies 0.6 Å off the site, and 2 S atoms have moved 1.0 to 1.2 Å towards the defect's site, and two S have formed a bond of 2.14 Å.", "These energies put the crystal 4 meV per atom above its competing phases of other formulas, which is within the functional's error, so it is taken as level with them, which narrows the chemical potentials' range or fixes them.", "At a charge of 0 the defect can capture an electron from the conduction-band bottom, which frees 2.67 eV. The atoms then move, by 3.7 amu^½ Å in mass-weighted distance, and give 0.50 eV to phonons, so the emission peaks at 2.17 eV. Of that relaxation, 0.22 eV is the correction for the cell's size, mostly for the ions' polarisation beyond it. The motion and its forces are only those within the cell. By the forces that set off that motion, the phonons' mean energy is 26 meV, and so the Huang–Rhys factor is 19. That makes the band 0.27 eV wide at half its height in the cold, and 0.40 eV at 300 K. The two states' parabolas cross 2.3 eV up, which is the classical barrier to capture without light. Any error in HSE06's gap passes into these energies. Stiff modes rule the phonons' mean energy, so the Huang–Rhys factor is a lower bound. In our tests in GaN, this method's emission peaks were 0.15 to 0.9 eV too low.", "These numbers aren't settled, and are only for information. Counted from the valence-band top, the runs put the level (+3/0) at 0.16 eV.", "With the Fermi level less than 1.10 eV below the conduction-band bottom its energy is below zero, so it would form until it had pushed the Fermi level back."]}, "run_times": {"this_property": ["Our DFT code, r²SCAN single point, 2 runs (12 atoms): 9 s (3×3×3 k-mesh) and 21 s (5×5×5 k-mesh) on 4 vCPUs (AMD EPYC).", "Our DFT code, r²SCAN single point with band energies (12 atoms, 3×3×3 k-mesh, bands at 77 k-points): 9 s on 16 vCPUs (AMD EPYC).", "Our DFT code, r²SCAN single point with band energies, 2 runs (12 atoms, 3×3×3 k-mesh): 11 s (bands at 17 k-points) and 13 s (bands at 18 k-points) on 4 vCPUs (AMD EPYC).", "Our DFT code, HSE06 single point with band energies, 2 runs (12 atoms, 3×3×3 k-mesh): 45 s (bands at 3 k-points) and 54 s (bands at 1 k-point) on 16 vCPUs (AMD EPYC).", "Our DFT code, r²SCAN single point with band energies (12 atoms, 4×4×4 k-mesh, bands at 4 k-points): 11 s on 4 vCPUs (AMD EPYC).", "Our DFT code, r²SCAN DFPT Γ-point phonons, permittivity and Born charges with their ground state (12 atoms, 3×3×3 k-mesh, further k-points of its own for the field's response): 36 s on 16 vCPUs (AMD EPYC).", "pydefect, finite-size charge corrections, 32 runs: 2 s each on 4 vCPUs, summing to 64 s.", "Its runs, timed or not, include those on the perfect crystal, and any on an element, but not those behind its hull of competing phases."]}}